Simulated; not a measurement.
{"formula": "LaIrGeP", "space_group": "P4/nmm", "property": "plasma frequency and Fermi velocity", "method": {"name": "r²SCAN", "program": "The DFT code and BoltzTraP2 26.3.1", "known_error": "In our tests on 28 metals, its plasma frequencies missed the measured ones by 13% in the median and were mostly too high, most of all in the magnets Fe and FeSn, at 1.7 and 2.6 times the measured."}, "notes": ["BoltzTraP2 interpolated the bands from 126 irreducible k-points. The sums over the Fermi surface are at 300 K, without spin–orbit coupling. The plasma frequency is Drude's, unscreened. All electrons are taken to have one mean free path λ, which isn't calculated. Correlations that make electrons heavier are left out."], "values": {"plasma_frequency_eV": 3.06, "rms_fermi_velocity_1e5_m_per_s": 4.63, "resistivity_times_mean_free_path_1e-16_ohm_m2": 25.1, "lowest_plasma_frequency_eV": 2.95, "highest_plasma_frequency_eV": 3.11, "resistivity_times_mean_free_path_along_best_axis_1e-16_ohm_m2": 24.9, "resistivity_times_mean_free_path_along_worst_axis_1e-16_ohm_m2": 25.2}, "structure": {"origin_choice": 2, "cell": {"a": 4.19, "c": 9.531}, "sites": [["La", "2c", 0.25, 0.25, 0.3057], ["Ir", "2a", 0.75, 0.25, 0], ["Ge", "2c", 0.25, 0.25, 0.8674], ["P", "2c", 0.25, 0.25, 0.6254]], "relaxed_in": "r²SCAN", "starting_structure": "a calculated one from the Alexandria database"}, "ground_state": {"method": "r²SCAN", "program": "dft", "energy_above_hull_meV_per_atom": 50, "magnetic_order": "none"}, "notes_on_the_results": {"notes": ["The plasma frequency is 3.11 eV in the ab plane and 2.95 along c, with a root mean square of 3.06. On their own k-mesh, these sums have 0.35 states per eV and atom at the Fermi level.", "The resistivity times λ is 25.2 × 10⁻¹⁶ Ω m² in the ab plane and 24.9 along c, with a harmonic mean of 25.1."]}, "run_times": {"this_property": ["r²SCAN single point with band energies, 2 runs (8 atoms, 256 k-points): 14 s (bands at 126 k-points) and 15 s (bands at 56 k-points) on 4 vCPUs (AMD EPYC).", "r²SCAN single point with band energies (8 atoms, 256 k-points, bands at 320 k-points): 12 s on 16 vCPUs (AMD EPYC).", "BoltzTraP2, band interpolation and Boltzmann transport, 2 runs (8 atoms, 4 bands): 2 s (56 irreducible k-points) and 2 s (126 irreducible k-points) on 4 vCPUs (Intel Xeon).", "Together these used 5.4 vCPU-minutes."]}}